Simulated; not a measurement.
{"formula": "Tl3CuZn2F9", "space_group": "C2/m", "property": "effective masses", "method": {"name": "r²SCAN without spin–orbit coupling or phonons, as the bare bands' conductivity masses, averaged over each edge's carriers at 300 K", "program": "The DFT code and BoltzTraP2 26.3.1"}, "notes": ["A carrier's mass is the harmonic mean over directions.", "The distance to the next band is the least at one k-point, among the states within 0.1 eV of the edge.", "A density-of-states mass is that of one band with both spins which would hold as many carriers.", "The moments are held in their order, which a real crystal may have lost at 300 K. Another order, even of nearly the same energy, can halve or double a heavy mass.", "Values are capped at 50 mₑ. A heavier mass is only rough, and the interpolation's noise can make it far too light.", "Coordinates of k are in the reciprocal axes of the conventional cell.", "The remaining notes are on the crystal's structure and ground state.", "r²SCAN can choose the wrong magnetic order, or give one to a crystal that really has none."], "caution": "Some of these results are doubtful; see the notes after them.", "values": {"electron_mass_mₑ": 3.3, "electron_masses_by_direction_mₑ": {"along b": 1.5, "along c": 4.0, "along a": "over 50"}, "electron_density_of_states_mass_mₑ": 3.8, "effective_density_of_conduction_states_at_300_K_per_cm3": 1.8e+20, "conduction_bottom_at": "near k = (0.01, 0.52, −0.49)", "distance_to_the_next_conduction_band_of_its_spin_eV": 3.03, "distance_to_the_conduction_bottom_of_the_other_spin_eV": 2.96, "hole_mass_mₑ": 3.9, "hole_masses_by_direction_mₑ": {"at 19° from a": 1.9, "at 19° from the normal to the ab plane": 8.4, "along b": 8.5}, "hole_density_of_states_mass_mₑ": 2.7, "effective_density_of_valence_states_at_300_K_per_cm3": 1.1e+20, "valence_top_at": "zone-boundary point k = (0, 0, 0.5)", "distance_to_the_next_valence_band_of_its_spin_eV": 0.25, "distance_to_the_valence_top_of_the_other_spin_eV": 0.25}, "structure": {"cell": {"a": 10.289, "b": 5.736, "c": 7.165, "beta": 92.87}, "sites": [["Tl", "2a", 0, 0, 0], ["Tl", "4i", 0.3285, 0, 0.6642], ["Cu", "2c", 0, 0, 0.5], ["Zn", "4i", 0.3379, 0, 0.1641], ["F", "2b", 0, 0.5, 0], ["F", "4e", 0.25, 0.25, 0], ["F", "4i", 0.1868, 0, 0.326], ["F", "8j", 0.0738, 0.241, 0.6644]], "relaxed_in": "r²SCAN", "starting_structure": "a calculated one from the Alexandria database"}, "ground_state": {"method": "r²SCAN", "program": "dft", "energy_above_hull_meV_per_atom": 13, "magnetic_order": "ferromagnetic", "kind_of_order_is_decided_in_this_method": false}, "notes_on_the_results": {"notes": ["Electrons, whose edge lies at a point near k = (0.01, 0.52, −0.49): 1.54 mₑ along b, 4.00 along c and 67 along a, with a harmonic mean of 3.27. Their density-of-states mass, that of one band with both spins which would hold as many carriers as all their valleys do, is 3.77 mₑ. At the edge's own wavevector, the next band of its spin lies 3.45 eV higher. Among the states within 0.1 eV of the edge, that vertical distance falls to about 3.03 eV. The other spin's edge lies about 2.96 eV higher.", "HSE06 puts the conduction bottom at zone-boundary point k = (0.5, 0.5, −0.5), so the electrons' masses may differ from these.", "HSE06 puts the valence top at zone-boundary point k = (0.5, 0.5, 0), so the holes' masses may differ from these.", "The gap of these bands, 1.13 eV, is well under HSE06's, 3.16, but HSE06 can overstate the gaps of such compounds, so either may be the nearer.", "The remaining notes are on the crystal's structure and ground state.", "The crystal's relaxation began in space group P-3m1 with 15 atoms in the primitive cell, and didn't keep that symmetry.", "The magnetic order is undecided, since an order that lay near or below parallel spins in rougher runs has no final run on this structure.", "Without a U, the gap in r²SCAN of a compound with moments on an open d shell can be several times too narrow."], "on_the_method": {"known_error": "We have no test on magnets or on bands as narrow as its electrons' and holes', whose masses depend strongly on the functional, and whose real carriers often hop as small polarons."}}, "run_times": {"this_property": ["r²SCAN single point with band energies, 6 runs (15 atoms, 240 k-points, spin-polarised): from 12 s (bands at 1 k-point) to 59 s (bands at 289 k-points) on 16 vCPUs (Intel Xeon), summing to 3.9 min.", "BoltzTraP2, band interpolation and Boltzmann transport (15 atoms, 6 bands, 585 irreducible k-points): 8 s on 4 vCPUs (Intel Xeon).", "Together these used 63 vCPU-minutes."]}}